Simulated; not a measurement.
{"formula": "Li(NH3)BH4", "space_group": "Pnma", "property": "orbital make-up of the electronic states", "method": {"name": "r²SCAN+rVV10, with Löwdin's projections of the states", "program": "our DFT code", "known_error": "In our tests on 61 crystals, our DFT code and VASP agreed within 0.05 eV on a centre and 1 point on a share nine times in ten, but another choice of orbitals often changes a share by 10 to 60% of itself, and typically moves a centre by 0.1 eV, or by 0.3 for an early metal's d and 0.7 for a metal's p."}, "notes": ["Our DFT code projects the states on free atoms' orbitals, made orthogonal by Löwdin's method, and our own script averages over energy, so counts and shares are approximate.", "A shell's centre is the mean energy of the middle 80% of its filled states, over all its element's atoms, and its marks are the means around their 10% and 90% points. Its count includes its share of the bonds, so a formally empty shell has one too.", "What a shell has below the lowest energy that is counted, as in the 2s bands of N, O and F, is left out, so its count can be short.", "Energies are from the valence-band top, and states are counted down to −12 eV. A shell may have gaps between its marks, so its centre is a mean and needn't be a level. Weight in a distant band can pull a mark far out, and the centre too.", "The shares of the highest filled and the lowest empty state are means over any states that are degenerate with them. Those within 0.3 eV can differ, since a flatter band nearby can outweigh that state.", "The remaining notes are on the crystal's structure and ground state.", "The gap in r²SCAN+rVV10 is typically 20 to 30% too narrow, by our tests."], "caution": "Some of these results are doubtful; see the notes after them.", "structure": {"cell": {"a": 5.673, "b": 4.392, "c": 14.001}, "sites": [["Li", "4c", 0.1235, 0.25, 0.0737], ["B", "4c", 0.0785, 0.25, 0.8998], ["N", "4c", 0.4235, 0.25, 0.15], ["H", "4c", 0.2629, 0.25, 0.9454], ["H", "4c", 0.3876, 0.25, 0.2212], ["H", "4c", 0.408, 0.25, 0.5459], ["H", "8d", 0.0291, 0.0666, 0.3616], ["H", "8d", 0.0714, 0.0261, 0.8487]], "relaxed_in": "r²SCAN+rVV10", "starting_structure": "a calculated one from the Materials Project"}, "values": {"filled_shells": {"B 2p": {"electrons_per_atom": 2.9, "centre_eV": -0.96, "lower_mark_eV": -1.7, "upper_mark_eV": -0.2}, "N 2p": {"electrons_per_atom": 4.4, "centre_eV": -3.21, "lower_mark_eV": -5.0, "upper_mark_eV": -0.2}, "H 1s": {"electrons_per_atom": 0.8, "centre_eV": -2.89, "lower_mark_eV": -6.4, "upper_mark_eV": -0.4}}, "shares_within_0.3_eV_of_the_valence_band_top_percent": {"N 2p": 45, "H 1s": 26, "B 2p": 24, "the rest": 5}, "shares_within_0.3_eV_of_the_conduction_band_bottom_percent": {"H 1s": 27, "B 2p": 5, "N 2p": 1, "the rest": 67}, "shares_of_the_highest_filled_state_percent": {"N 2p": 59, "H 1s": 20, "B 2p": 15, "the rest": 6}, "shares_of_the_lowest_empty_state_percent": {"H 1s": 25, "B 2p": 4, "the rest": 71}}, "ground_state": {"method": "r²SCAN+rVV10", "program": "our DFT code", "energy_above_hull_meV_per_atom": 0, "magnetic_order": "none"}, "notes_on_the_results": {"notes": ["The rest of the states lies in shells that aren't named, such as most elements' outer s, or in no orbital, as between the atoms. At the conduction-band bottom it is so large that the named shells are a poor description. Most metals' empty p shells aren't projected on, so their neighbours' counts and shares take in part of that weight."]}, "run_times": {"this_property": ["Our DFT code, r²SCAN+rVV10 single point with density of states (40 atoms, 90 k-points, 520-point k-mesh for the density of states): 26 s on 16 vCPUs (AMD EPYC)."]}}